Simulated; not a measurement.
{"formula": "ZrGe2F8", "space_group": "C2/m", "property": "lattice thermal conductivity", "of": {"temperature_K": 300}, "method": {"name": "harmonic phonons by finite displacements in r²SCAN+rVV10", "program": "Our DFT code for the forces and phonopy 4.13 for the interpolation, with our own scripts for the force constants and sums", "known_error": "In our tests of r²SCAN, 11 of 136 crystals with a measured structure had an imaginary mode, and in 7 crystals whose lowest mode was at 20i to 73i cm⁻¹, VASP's lay within 9 cm⁻¹ of it."}, "notes": ["Wavevectors q are in the reciprocal axes of the conventional cell.", "The remaining notes are on the crystal's structure and ground state.", "The gap of a halide in r²SCAN+rVV10 is typically 25 to 35% too narrow, by our tests."], "caution": "Some of these results are doubtful; see the notes after them.", "values": {"conductivity_W_per_m_K": null}, "structure": {"cell": {"a": 9.225, "b": 7.263, "c": 5.099, "beta": 104.2}, "sites": [["Zr", "2a", 0, 0, 0], ["Ge", "4i", 0.3564, 0, 0.715], ["F", "4i", 0.1318, 0, 0.7325], ["F", "4i", 0.3838, 0, 0.0834], ["F", "8j", 0.1283, 0.1972, 0.2183]], "relaxed_in": "r²SCAN+rVV10", "starting_structure": "a calculated one from the Alexandria database"}, "ground_state": {"method": "r²SCAN+rVV10", "program": "our DFT code", "energy_above_hull_meV_per_atom": 78, "magnetic_order": "none"}, "notes_on_the_results": {"notes": ["No conductivity was calculated, since the Boltzmann equation needs every phonon to be real.", "There are imaginary modes at 4 of the 6 wavevectors that were calculated. The lowest calculated mode is 68i cm⁻¹ at q = (1, 0, 1/2). It has 59% of its kinetic energy on F and 40% on Ge, and moves the atoms mostly along b. F moves furthest. So the crystal would distort at 0 K, unless zero-point motion prevents it. Heat can make such a structure stable, which harmonic phonons can't show."]}, "run_times": {"this_property": ["Our DFT code, r²SCAN+rVV10 single point, 23 runs (11 atoms, 64 k-points): 11 to 16 s each on 4 vCPUs (AMD EPYC), summing to 5.4 min.", "Our DFT code, r²SCAN+rVV10 single point, 69 runs (22 atoms, 32 k-points): 6 to 16 s each on 16 vCPUs, summing to 11 min.", "Our DFT code, r²SCAN DFPT permittivity and Born charges with their ground state (11 atoms, 60 k-points, further k-points of its own for the field's response): 12 s on 16 vCPUs (AMD EPYC).", "phonopy, phonon spectrum and thermal properties from given force constants (11 atoms): 7 s on 4 vCPUs (Intel Xeon).", "phonopy, phonon density of states from given force constants (11 atoms): 3 s on 4 vCPUs (Intel Xeon).", "Together these used 3.3 vCPU-hours."]}}